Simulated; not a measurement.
{"formula": "In5Bi", "space_group": "Cmmm", "property": "electric field gradients and quadrupole couplings", "method": {"name": "r²SCAN", "program": "dft", "known_error": "In our tests on 74 crystals, 83 quadrupole couplings of various elements lay typically 10% from the measured ones, and within 25% four times in five, though small ones can be far off."}, "notes": ["Spin–orbit coupling is left out, which can move the gradients at and beside In and Bi. In our tests it moved some heavy elements' by next to nothing, and Bi's in Bi₂Se₃ by over half."], "caution": "Some of these results are doubtful; see the notes after them.", "values": {"sites": null}, "structure": {"cell": {"a": 4.95, "b": 13.186, "c": 5.102}, "sites": [["In", "2a", 0, 0, 0], ["In", "4i", 0, 0.3311, 0], ["In", "4j", 0, 0.1676, 0.5], ["Bi", "2c", 0.5, 0, 0.5]], "relaxed_in": "r²SCAN", "starting_structure": "a calculated one from the Alexandria database"}, "ground_state": {"method": "r²SCAN", "program": "dft", "energy_above_hull_meV_per_atom": 59, "magnetic_order": "none"}, "notes_on_the_results": {"notes": ["The gradients are for atoms at rest. Vzz is the tensor's principal value of largest size, in 10²¹ V/m², and η its asymmetry. C_Q is the size of eQVzz/h, for ²⁰⁹Bi, which has spin 9/2 and Q = −422 mb (arXiv:2503.19488). A site's number counts its element's sites in the structure's order. None is given as a value, since a gradient at Bi didn't settle.", "The gradient at Bi didn't settle, since its Vzz of about −4.97 changes by 1.94 on a coarser mesh of k-points.", "Vzz at other sites: In1 −4.30, In2 +1.55, In3 −2.53 (with η = 0.91, so of unsure sign).", "At another element's site that isn't called unsure, a coarser mesh of k-points may change the gradient by up to a quarter, or by 0.04 × 10²¹ V/m² where it is small."]}, "run_times": {"this_property": ["r²SCAN single point with electric field gradients, 2 runs (6 atoms, 800 eV cutoff): 23 s (1,200 k-points) and 38 s (2,352 k-points) on 16 vCPUs (AMD EPYC)."]}}